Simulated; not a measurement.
{"formula": "Fr2LiEuCl6", "space_group": "Fm-3m", "property": "Mössbauer parameters", "of": {"nucleus": "151Eu"}, "method": {"name": "r²SCAN+rVV10", "program": "dft", "known_error": "In our tests its isomer shifts missed 26 measured ones by 1.3 mm/s on average, of a range of 14."}, "notes": ["The parameters are for atoms at rest. Velocities are for the γ ray of 21.54 keV. The coupling is eQVzz, for the ground level's tabulated quadrupole moment Q of +903 mb (Stone, IAEA, INDC(NDS)-0833, 2021).", "The isomer shift is against EuF₃, from the density at the nucleus by a straight line that is fitted to the measured shifts of 26 sites. It spreads the shifts of Eu(II) about half as widely again as they are measured. For Eu(III) it has held only in oxides and a fluoride. Beside Cl and Br, r²SCAN left that ion partly divalent, and its shift 4 mm/s too low. We haven't compared this nucleus's calculated couplings with measured ones.", "Spin–orbit coupling is left out, which can move the gradients at and beside Eu. In our tests it moved some heavy elements' by next to nothing, and Bi's in Bi₂Se₃ by over half.", "The gradients are those of the magnetic state, whose order, uneven filling of the orbitals or slight distortion can give a site a gradient or an asymmetry that the structure's symmetry forbids.", "The remaining notes are on the crystal's structure and ground state.", "Nearly all the compounds of Fr from which the hull is built are copies of like elements' compounds, so a missing competing phase is likelier than usual.", "r²SCAN puts Eu's filled 4f levels too high, which narrows the gap of a compound of divalent Eu or closes it, and its volume can be 5% too small. It also binds trivalent Eu too weakly, by about 0.6 eV for each Eu atom beyond its usual error, in our test against measurement.", "Beside the open 4f shell of trivalent Ce, Eu or Yb, the gap in r²SCAN+rVV10 usually opens at the 4f levels, and was 4 to 8 times too narrow in our tests on five oxides.", "r²SCAN+rVV10 can choose the wrong magnetic order, or give one to a crystal that really has none."], "caution": "The crystal's structure or ground state is in some doubt; see the notes after the results.", "structure": {"cell": {"a": 10.534}, "sites": [["Fr", "8c", 0.25, 0.25, 0.25], ["Li", "4a", 0, 0, 0], ["Eu", "4b", 0.5, 0.5, 0.5], ["Cl", "24e", 0.2454, 0, 0]], "relaxed_in": "r²SCAN+rVV10", "starting_structure": "a guess, made by putting other elements into another crystal's structure, with its cell estimated from like compounds, by learned potentials and a fit to DFT's volumes"}, "values": {"sites": {"Eu": {"isomer_shift_mm_per_s": 0.4, "quadrupole_coupling_mm_per_s": null}}}, "ground_state": {"method": "r²SCAN+rVV10", "program": "dft", "energy_above_hull_meV_per_atom": 0, "magnetic_order": "ferromagnetic", "kind_of_order_is_decided_in_this_method": false}, "notes_on_the_results": {"notes": ["At Eu the calculation gives a quadrupole coupling eQVzz of +0.15 mm/s, from Vzz = +0.121 along ⟨111⟩ and η = 0, with Vzz in 10²¹ V/m².", "No quadrupole coupling is given as a value, since the f shell isn't half full, and this calculation can't be relied on for which of its orbitals are filled.", "No hyperfine field is given, since in our tests at Eu and Gd its contact part was 3 to 8 times the whole measured field.", "The structure's symmetry would allow no gradient at Eu, but the calculated crystal lies slightly off that symmetry, by too little to be shown.", "The remaining notes are on the crystal's structure and ground state.", "Its Eu has a moment of about 6 μB, which marks it as trivalent, or nearly so. The real trivalent ion has no moment in its ground state, since its orbital moment, which is left out here, cancels its spin. r²SCAN+rVV10 also puts its one empty majority-spin 4f level at or just above the Fermi level, which closes any real gap or makes it far too narrow.", "The magnetic order is undecided, since the lowest states are too close to rank with confidence. The spins lie 7.4 Å or more apart and hardly couple, so they would be paramagnetic at all but the lowest temperatures.", "A distortion to a lower symmetry strains the crystal by up to 0.8%, which is averaged out in the structure that is given."]}, "run_times": {"this_property": ["r²SCAN+rVV10 single point with electric field gradients (10 atoms, 5×5×5 k-mesh, spin-polarised): 95 s on 4 vCPUs (Intel Xeon)."]}}